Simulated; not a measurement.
{"formula": "Sr3Ca5Mn3Fe5O24", "space_group": "P1", "property": "magnetic ground state among collinear orders", "method": {"name": "r²SCAN+U (U = 1.7 eV on Mn and 2.5 eV on Fe)", "program": "dft", "known_error": "On oxides and halides with a U in our tests, it told rightly whether a magnet has a net moment or is an antiferromagnet in 158 of 184, missed measured ordered moments by 0.3 μB on average, and gave an order to 10 of 11 that really have none. Its competing phases and elements may have used any of our builds. Put on one zero, their energies agreed within 0.13 meV per atom in nine of ten, but about one magnetic run in fifty ended in another state."}, "notes": ["The moments are spins alone, and a site's is that within a sphere whose radius is about 0.4 of its atom's shortest bond.", "A label such as Mn1 counts that element's sites, in the structure's order.", "The polarisation is averaged over about 0.1 eV."], "caution": "Some of these results are doubtful; see the notes after them.", "values": {"magnetic_order": "ferromagnetic", "kind_of_order_is_decided_in_this_method": false, "net_moment_μB_per_formula_unit": 29.0, "magnetisation_T": 0.78, "site_moments_μB": {"Mn1": 2.76, "Mn2": 2.71, "Mn3": 2.77, "Fe1": 3.51, "Fe2": 3.44, "Fe3": 3.54, "Fe4": 3.3, "Fe5": 3.47, "O1": 0.05, "O4": 0.03, "O5": -0.04, "O6": 0.05, "O8": 0.05, "O9": 0.03, "O13": -0.04, "O15": 0.04, "O16": 0.05, "O19": 0.04, "O20": 0.05, "O21": 0.04, "O24": 0.06}, "spin_polarisation_at_fermi_level_percent": 100, "whole_band_gap_of_the_insulating_spin_eV": 1.32, "list_of_orders": [{"order": "parallel spins", "energy_meV_per_magnetic_atom": 0}, {"order": "spins opposed in all of the Mn2–Mn3 pairs at 3.72 Å, none of the Fe3–Mn1 pairs at 3.74 Å, none of the Fe1–Fe4 pairs at 3.74 Å, all of the Mn1–Mn2 pairs at 3.76 Å and none of the Fe3–Mn1 pairs at 3.84 Å", "energy_meV_per_magnetic_atom": 4.0}, {"order": "spins opposed in all of the Mn2–Mn3 pairs at 3.72 Å, none of the Fe3–Mn1 pairs at 3.74 Å, none of the Fe1–Fe4 pairs at 3.74 Å, none of the Mn1–Mn2 pairs at 3.76 Å and none of the Fe3–Mn1 pairs at 3.84 Å", "energy_meV_per_magnetic_atom": 14.4}, {"order": "Fe opposed to Mn (spins opposed in none of the Mn2–Mn3 pairs at 3.72 Å, all of the Fe3–Mn1 pairs at 3.74 Å, none of the Fe1–Fe4 pairs at 3.74 Å, none of the Mn1–Mn2 pairs at 3.76 Å and all of the Fe3–Mn1 pairs at 3.84 Å)", "energy_meV_per_magnetic_atom": 42}, {"order": "spins opposed in all of the Mn2–Mn3 pairs at 3.72 Å, all of the Fe3–Mn1 pairs at 3.74 Å, all of the Fe1–Fe4 pairs at 3.74 Å, all of the Mn1–Mn2 pairs at 3.76 Å and all of the Fe3–Mn1 pairs at 3.84 Å", "energy_meV_per_magnetic_atom": 207}]}, "structure": {"cell": {"a": 7.572, "b": 7.567, "c": 7.607, "alpha": 90.08, "beta": 90.01, "gamma": 89.99}, "sites": [["Sr", "1a", 0, 0, 0], ["Sr", "1a", 0.0001, 0.4981, 0.4976], ["Sr", "1a", 1.0005, -0.0041, 0.5], ["Ca", "1a", -0.0002, 0.4894, 0.0016], ["Ca", "1a", 0.4997, 0.5209, 0.0225], ["Ca", "1a", 0.4999, 0.514, 0.5252], ["Ca", "1a", 0.4995, 1.0203, 0.0255], ["Ca", "1a", 0.5004, 1.0171, 0.5198], ["Mn", "1a", 0.2534, 0.2577, 0.258], ["Mn", "1a", 0.2542, 0.7541, 0.2584], ["Mn", "1a", 0.746, 0.7541, 0.2583], ["Fe", "1a", 0.2533, 0.2555, 0.7606], ["Fe", "1a", 0.2534, 0.7546, 0.7607], ["Fe", "1a", 0.7468, 0.2574, 0.2583], ["Fe", "1a", 0.7467, 0.255, 0.7608], ["Fe", "1a", 0.7469, 0.7543, 0.7606], ["O", "1a", -0.0003, 0.7271, 0.7892], ["O", "1a", 0.0007, 0.7831, 0.2382], ["O", "1a", 0.0015, 0.2298, 0.2733], ["O", "1a", 0.2366, 0.2299, 0.0104], ["O", "1a", 0.2174, 0.5059, 0.2226], ["O", "1a", 0.2807, 0.5052, 0.788], ["O", "1a", 0.2879, 0.7837, 0.0111], ["O", "1a", 0.2315, 1.0039, 0.7343], ["O", "1a", 0.2773, 0.283, 0.507], ["O", "1a", 0.2318, 0.7284, 0.5075], ["O", "1a", 0.2914, 1.0047, 0.2855], ["O", "1a", 0.4987, 0.2902, 0.2322], ["O", "1a", 0.4997, 0.7082, 0.2839], ["O", "1a", 0.5003, 0.7762, 0.7241], ["O", "1a", 0.5024, 0.2215, 0.7775], ["O", "1a", 0.7232, 0.2812, 0.5111], ["O", "1a", 0.7685, 0.7299, 0.5075], ["O", "1a", 0.7109, 1.0037, 0.283], ["O", "1a", 0.7698, 0.0055, 0.7347], ["O", "1a", 0.7638, 0.2321, 1.0064], ["O", "1a", 0.7178, 0.5035, 0.7871], ["O", "1a", 0.7817, 0.5075, 0.2251], ["O", "1a", 0.7124, 0.7828, 0.011], ["O", "1a", 0.9974, 0.2795, 0.7484]], "relaxed_in": "r²SCAN+U (U = 1.7 eV on Mn and 2.5 eV on Fe)", "starting_structure": "a calculated one from the Materials Project"}, "ground_state": {"method": "r²SCAN+U", "program": "dft", "energy_above_hull_meV_per_atom": 28}, "notes_on_the_results": {"notes": ["By their coarse meshes of k-points, the list's energies can be several meV off.", "The crystal's relaxation moved far from the starting structure.", "The magnetic order is undecided, since the lowest states are too close to rank with confidence. One of them has a net moment of 23.0 μB per formula unit, and the values are for another. The pairs that O bridges at over 140° are Mn–O–Mn at 3.72 to 3.85 Å (156 to 164°); Fe–O–Fe at 3.74 to 3.84 Å (160 to 168°); and Fe–O–Mn at 3.74 to 3.84 Å (158 to 166°).", "This is the lowest state found from 48 collinear starts. The list's distances and energies, per Mn or Fe atom, are from rougher runs with fewer k-points, on the structure relaxed from parallel spins. With the two compared states relaxed and with the full k-points, the best other state lies 3.0 meV per Mn or Fe atom higher. The list leaves out further states, from +16.0 up.", "The electrons with a U may settle in several states, and this is the lowest that a search found in this cell.", "It is a half-metal, with its gap in the minority spin.", "The crystal comes out as a metal with its U, which suits insulators: a U favours moments, and an order of charges or orbitals that would open a gap can be missed."]}}